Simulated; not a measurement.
{"formula": "C14H12FNO2", "space_group": "Pc", "property": "band gap", "method": {"name": "HSE06, without phonons or spin–orbit coupling, but for the values that name the coupling", "program": "dft", "known_error": ""}, "notes": ["HSE06's band edges were sought on its k-mesh, at points where the ground state's bands lie at or near their edges, and where its own levels pointed to a narrower gap. So a place that symmetry doesn't fix is usually taken from those bands, and is only rough.", "Coordinates of k are in the reciprocal axes of the conventional cell."], "values": {"band_gap_eV": 3.62, "gap_type": "indirect", "valence_top_at": "zone-boundary point k = (0.5, 0, 0)", "conduction_bottom_at": "zone-boundary point k = (0, 0.5, 0)", "least_direct_gap_eV": 3.66, "least_direct_gap_at": "near k = (0, 0.32, 0)", "band_gap_with_spin_orbit_eV": 3.62}, "structure": {"cell": {"a": 13.068, "b": 6.975, "c": 6.174, "beta": 97.64}, "sites": [["C", "2a", 0, 0.1548, 0], ["C", "2a", 0.0189, 0.3174, 0.5929], ["C", "2a", 0.0958, 0.166, 0.932], ["C", "2a", 0.1051, 0.2492, 0.7282], ["C", "2a", 0.2197, 0.3579, 0.4861], ["C", "2a", 0.4435, 0.2517, 0.0462], ["C", "2a", 0.4498, 0.174, 0.842], ["C", "2a", 0.5282, 0.3259, 0.1775], ["C", "2a", 0.5453, 0.1711, 0.767], ["C", "2a", 0.6238, 0.3189, 0.1027], ["C", "2a", 0.6332, 0.2404, 0.8973], ["C", "2a", 0.8119, 0.1997, 0.9401], ["C", "2a", 0.9108, 0.2156, 0.8659], ["C", "2a", 0.9214, 0.2943, 0.6579], ["H", "2a", 0.0243, 0.3816, 0.4352], ["H", "2a", 0.1648, 0.1135, 0.0307], ["H", "2a", 0.1788, 0.7089, 0.8396], ["H", "2a", 0.1954, 0.5067, 0.4967], ["H", "2a", 0.3024, 0.352, 0.4807], ["H", "2a", 0.381, 0.1167, 0.7467], ["H", "2a", 0.5193, 0.3883, 0.3347], ["H", "2a", 0.5533, 0.8885, 0.108], ["H", "2a", 0.6912, 0.3788, 0.201], ["H", "2a", 0.7765, 0.3144, 0.5985], ["H", "2a", 0.8105, 0.8465, 0.6094], ["H", "2a", 0.9919, 0.904, 0.6595], ["O", "2a", 0.2023, 0.2555, 0.6777], ["O", "2a", 0.8381, 0.3462, 0.521], ["N", "2a", 0.7274, 0.2379, 0.8131], ["F", "2a", 0.351, 0.2531, 0.1221]], "relaxed_in": "r²SCAN+rVV10", "starting_structure": "a measured one from the Crystallography Open Database"}, "ground_state": {"method": "r²SCAN+rVV10", "program": "dft", "energy_above_hull_meV_per_atom": 253, "band_gap_eV": 2.91, "magnetic_order": "none"}, "notes_on_the_results": {"notes": ["Spin–orbit coupling doesn't change the gap in r²SCAN on this structure, and so is taken not to change HSE06's.", "The remaining notes are on the crystal's structure and ground state.", "Its volume ends 7% smaller than in the measured structure from which it began. The calculation leaves out thermal and zero-point expansion."]}, "run_times": {"this_property": ["HSE06 single point with band energies (60 atoms, 24 k-points, bands at 5 k-points): 41 s on 32 vCPUs (Intel Xeon).", "r²SCAN single point, 2 runs (60 atoms): 15 s (24 k-points) and 28 s (72 k-points) on 16 vCPUs (Intel Xeon).", "r²SCAN single point with band energies, 2 runs (60 atoms, 24 k-points): 20 s (bands at 56 k-points) and 28 s (bands at 25 k-points) on 16 vCPUs.", "r²SCAN+SOC single point with band energies (60 atoms, 24 k-points, with a search for the band edges over many further k-points): 2.0 min on 16 vCPUs (AMD EPYC).", "Together these used 78 vCPU-minutes.", "Of these, the runs added for a study of the band edges with spin–orbit coupling (methods run: r²SCAN, r²SCAN+SOC) used 56 vCPU-minutes.", "A calculation may also rest on runs that weren't added for it."]}}